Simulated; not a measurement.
{"material": "amorphous Al₂O₃", "defect": "Re in place of Al", "method": "These results are calculated by density functional theory, in the hybrid HSE06 unless a key names another functional. The film is modelled by 6 periodic cells, with no surface, which were chosen from 8 for a low energy and a wide gap. First the learned potential PET-MAD-S 1.6 quenched them from the melt at about 60 K/ps, with springs to keep hot anions from pairing. r²SCAN then aged each by keeping whichever of over 100 local disturbances lowered it, and r²SCAN+rVV10 relaxed it to zero stress. Plain r²SCAN then relaxed its atoms once more. Each site is a random Al atom of a cell. The film only relaxes about the defect, and isn't melted or annealed with it, so an impurity that was there during growth may be bonded otherwise. Our plane-wave PAW DFT code relaxed each charge at fixed volume and spin, first in r²SCAN (500 eV) from distorted starts and from the neighbouring charges' structures, and then in HSE06 (450 eV) from the best of those, at the k-point (¼, ¼, ¼), with Γ too for the band edges. Spin–orbit coupling and zero-point motion are left out. Charged cells have Kumagai and Oba's correction, and vertical levels that of Gake et al., both in our own code, with the film's dielectric constants from perturbation theory in r²SCAN, at Γ in one to three of its cells.", "known_error": "In our tests, mostly on vacancies, H and main-group guests in oxides and nitrides, a site's thermodynamic level in HSE06 moved by 0.05 eV in VASP at the same structures (root mean square), by 0.2 in a cell four times as large, and by 0.2 with 60% more starts, which moved a mean of six sites by 0.1. Most hardly moved, and a few by 1 eV or more. Those starts moved HSE06's vertical levels by 0.4 eV, and formation energies in both HSE06 and r²SCAN by 0.2, apart from two sites in Si₃N₄. Where we compared them, HSE06's gaps of such cells lay from about 1.5 eV under measured ones (SiO₂ and AlN) to about 1 over (Nb₂O₅), so whether a level near an edge is in a real film's gap isn't settled.", "check_against_measurements": "In HSE06, eleven vertical levels in amorphous oxides were 0.9 eV from measured absorption, photoemission and detrapping energies (root mean square), which misses our bar of 0.6, though an absorption also has the attraction that these leave out. The error in a change was 1.2 eV, against 2.1 for predicting none. HSE06's thermodynamic levels in two silicate glasses failed against redox potentials in melts: under 80% of pairs were in order, and changes were worse than predicting none. A melt compensates each charge and these cells don't, and the errors follow the defect's charge, by about 1 eV for each unit.", "definitions": "A level is the Fermi level at which two relaxed charges are equal in energy, whatever barrier lies between them. A vertical level keeps the atoms of its first charge, and has no attraction between electron and hole. Each method's edges are its own highest filled and lowest empty levels of the same cell with nothing added. They can be tail states, and they and the film's own traps can lie on the miscoordinated atoms that a fast quench leaves. U is the level at which a charge gains an electron less that at which it loses one. It is given only at sites where every carrier is on or beside the defect, and the spin on the Re changes in both steps with no bond between anions made or broken, so its mean needn't be the difference of the mean levels. A carrier counts as spread if under about half of it lies in a sphere of 15 atoms' volume. So small a cell can't hold a shallow, hydrogen-like state. A state with no unpaired electron is spin-restricted. Each method has its own state of each charge, which is the lowest that it found, except that one with a spread carrier has to be 0.7 eV lower to count, and one with a carrier trapped elsewhere 0.5 eV. Charges that weren't tried can be lower, as the film itself can trap further carriers. A bond is any contact within 0.45 Å of the covalent radii's sum that no third atom bridges at over 80°. Formation energies have the Fermi level at the method's own valence edge, and exchange atoms with hcp Re and fcc Al. They leave out what the glass itself gained, where undoing the defect shows a gain. If the Re held all the change, its formal valence would be the charge plus 3.", "charges_tried": ["+3", "+2", "+1", "0", "−1"], "charges_left_out_as_too_large_for_the_cell": ["+4"], "sites": 6, "levels": [{"charges": "+3/+2", "above_valence_edge_in_hse06_ev": {"mean": 0.79, "standard_deviation": 0.47, "sites": 6}, "below_conduction_edge_in_hse06_ev": {"mean": 4.68, "standard_deviation": 0.57, "sites": 6}, "above_valence_edge_by_site_in_hse06_ev": [0.83, 0.38, 0.1, 1.13, 0.94, 1.35], "above_valence_edge_in_r2scan_ev": {"mean": 0.11, "standard_deviation": 0.42, "sites": 6}}, {"charges": "+2/+1", "above_valence_edge_in_hse06_ev": {"mean": 1.85, "standard_deviation": 0.42, "sites": 6}, "below_conduction_edge_in_hse06_ev": {"mean": 3.61, "standard_deviation": 0.53, "sites": 6}, "above_valence_edge_by_site_in_hse06_ev": [1.61, 1.74, 1.37, 2.02, 1.79, 2.58], "above_valence_edge_in_r2scan_ev": {"mean": 1.15, "standard_deviation": 0.41, "sites": 6}}, {"charges": "+1/0", "above_valence_edge_in_hse06_ev": {"mean": 3.54, "standard_deviation": 0.22, "sites": 6}, "below_conduction_edge_in_hse06_ev": {"mean": 1.92, "standard_deviation": 0.32, "sites": 6}, "above_valence_edge_by_site_in_hse06_ev": [3.64, 3.29, 3.45, 3.34, 3.69, 3.86], "above_valence_edge_in_r2scan_ev": {"mean": 2.74, "standard_deviation": 0.23, "sites": 6}}, {"charges": "0/−1", "above_valence_edge_in_hse06_ev": {"mean": 4.44, "standard_deviation": 0.57, "sites": 6}, "below_conduction_edge_in_hse06_ev": {"mean": 1.02, "standard_deviation": 0.55, "sites": 6}, "above_valence_edge_by_site_in_hse06_ev": [5.05, 3.76, 4.83, 4.02, 4.95, 4.03], "above_valence_edge_in_r2scan_ev": {"mean": 3.53, "standard_deviation": 0.55, "sites": 6}}], "vertical_levels": [{"from_charge": "+3", "to_charge": "+2", "above_valence_edge_in_hse06_ev": {"mean": 2.17, "standard_deviation": 0.41, "sites": 6}, "below_conduction_edge_in_hse06_ev": {"mean": 3.29, "standard_deviation": 0.49, "sites": 6}, "above_valence_edge_by_site_in_hse06_ev": [2.39, 1.77, 1.55, 2.46, 2.32, 2.55]}, {"from_charge": "+2", "to_charge": "+3", "above_valence_edge_in_hse06_ev": {"mean": -0.66, "standard_deviation": 0.33, "sites": 6}, "below_conduction_edge_in_hse06_ev": {"mean": 6.12, "standard_deviation": 0.42, "sites": 6}, "above_valence_edge_by_site_in_hse06_ev": [-0.48, -0.96, -0.88, -0.95, -0.54, -0.13], "notes_on_hse06": ["At all 6 sites it lies within the valence band."]}, {"from_charge": "+2", "to_charge": "+1", "above_valence_edge_in_hse06_ev": {"mean": 3.29, "standard_deviation": 0.35, "sites": 6}, "below_conduction_edge_in_hse06_ev": {"mean": 2.17, "standard_deviation": 0.44, "sites": 6}, "above_valence_edge_by_site_in_hse06_ev": [3.33, 3.26, 2.86, 3.27, 3.12, 3.93]}, {"from_charge": "+1", "to_charge": "+2", "above_valence_edge_in_hse06_ev": {"mean": 0.32, "standard_deviation": 0.47, "sites": 6}, "below_conduction_edge_in_hse06_ev": {"mean": 5.14, "standard_deviation": 0.54, "sites": 6}, "above_valence_edge_by_site_in_hse06_ev": [0.32, -0.13, 0.08, 0.8, -0.11, 0.97], "notes_on_hse06": ["At 2 of the 6 sites it lies within the valence band."]}, {"from_charge": "+1", "to_charge": "0", "above_valence_edge_in_hse06_ev": {"mean": 4.84, "standard_deviation": 0.13, "sites": 6}, "below_conduction_edge_in_hse06_ev": {"mean": 0.63, "standard_deviation": 0.25, "sites": 6}, "above_valence_edge_by_site_in_hse06_ev": [4.87, 4.75, 4.63, 4.85, 4.92, 5.0]}, {"from_charge": "0", "to_charge": "+1", "above_valence_edge_in_hse06_ev": {"mean": 2.21, "standard_deviation": 0.35, "sites": 6}, "below_conduction_edge_in_hse06_ev": {"mean": 3.26, "standard_deviation": 0.46, "sites": 6}, "above_valence_edge_by_site_in_hse06_ev": [2.19, 1.66, 2.25, 2.04, 2.39, 2.71]}, {"from_charge": "0", "to_charge": "−1", "above_valence_edge_in_hse06_ev": {"mean": 6.09, "standard_deviation": 0.13, "sites": 5}, "below_conduction_edge_in_hse06_ev": {"mean": -0.59, "standard_deviation": 0.2, "sites": 5}, "above_valence_edge_by_site_in_hse06_ev": [6.13, 5.9, 6.23, 6.03, 6.18, null], "notes_on_hse06": ["At 5 of the 6 sites it lies within the conduction band.", "At 1 of the 6 sites there is no value, as a carrier lay away from the defect, the orbital nearest the gap wasn't the defect's, the changed state wasn't found on it, or a calculation failed. The mean leaves such sites out."]}, {"from_charge": "−1", "to_charge": "0", "above_valence_edge_in_hse06_ev": {"mean": 2.8, "standard_deviation": 0.71, "sites": 6}, "below_conduction_edge_in_hse06_ev": {"mean": 2.66, "standard_deviation": 0.69, "sites": 6}, "above_valence_edge_by_site_in_hse06_ev": [3.7, 2.24, 2.87, 2.02, 3.57, 2.4]}], "u_by_charge_in_hse06_ev": {"+2": {"mean": 1.06, "standard_deviation": 0.25, "sites": 6}, "+1": {"mean": 1.69, "standard_deviation": 0.36, "sites": 6}, "0": {"mean": 0.9, "standard_deviation": 0.53, "sites": 6}}, "states_in_hse06": [{"charge": "+3", "sites_by_where_its_carriers_lie": {"on or beside the defect": 6}, "sites_where_it_is_the_lowest_of_the_charges_tried_somewhere_in_the_gap": 6, "sites_by_unpaired_electrons": {"1": 6}, "sites_by_element_with_most_spin": {"Re": 6}, "spin_on_the_added_Re_where_the_state_has_unpaired_electrons": {"mean": 0.7, "standard_deviation": 0.02, "sites": 6}, "bonds_of_the_added_Re": {"O": {"mean_number": 5.3, "mean_length_angstrom": 1.89}}, "formation_energy_in_r2scan_ev": {"mean": 3.8, "standard_deviation": 0.68, "sites": 6}}, {"charge": "+2", "sites_by_where_its_carriers_lie": {"on or beside the defect": 6}, "sites_where_it_is_the_lowest_of_the_charges_tried_somewhere_in_the_gap": 6, "sites_by_unpaired_electrons": {"2": 6}, "sites_by_element_with_most_spin": {"Re": 6}, "spin_on_the_added_Re_where_the_state_has_unpaired_electrons": {"mean": 1.44, "standard_deviation": 0.02, "sites": 6}, "bonds_of_the_added_Re": {"O": {"mean_number": 5.2, "mean_length_angstrom": 1.93}}, "formation_energy_in_r2scan_ev": {"mean": 3.9, "standard_deviation": 0.48, "sites": 6}}, {"charge": "+1", "sites_by_where_its_carriers_lie": {"on or beside the defect": 6}, "sites_where_it_is_the_lowest_of_the_charges_tried_somewhere_in_the_gap": 6, "sites_by_unpaired_electrons": {"3": 5, "1": 1}, "sites_by_element_with_most_spin": {"Re": 6}, "spin_on_the_added_Re_where_the_state_has_unpaired_electrons": {"mean": 1.99, "standard_deviation": 0.61, "sites": 6}, "bonds_of_the_added_Re": {"O": {"mean_number": 5.2, "mean_length_angstrom": 2.0}}, "formation_energy_in_r2scan_ev": {"mean": 5.05, "standard_deviation": 0.67, "sites": 6}}, {"charge": "0", "sites_by_where_its_carriers_lie": {"on or beside the defect": 6}, "sites_where_it_is_the_lowest_of_the_charges_tried_somewhere_in_the_gap": 6, "sites_by_unpaired_electrons": {"2": 4, "4": 2}, "sites_by_element_with_most_spin": {"Re": 6}, "spin_on_the_added_Re_where_the_state_has_unpaired_electrons": {"mean": 2.03, "standard_deviation": 0.8, "sites": 6}, "bonds_of_the_added_Re": {"O": {"mean_number": 5.2, "mean_length_angstrom": 2.06}}, "formation_energy_in_r2scan_ev": {"mean": 7.79, "standard_deviation": 0.63, "sites": 6}}, {"charge": "−1", "sites_by_where_its_carriers_lie": {"on or beside the defect": 6}, "sites_where_it_is_the_lowest_of_the_charges_tried_somewhere_in_the_gap": 6, "sites_by_unpaired_electrons": {"3": 3, "1": 3}, "sites_by_element_with_most_spin": {"Re": 6}, "spin_on_the_added_Re_where_the_state_has_unpaired_electrons": {"mean": 1.58, "standard_deviation": 0.84, "sites": 6}, "bonds_of_the_added_Re": {"O": {"mean_number": 5.0, "mean_length_angstrom": 2.11}, "Al": {"mean_number": 0.3, "mean_length_angstrom": 2.56}}, "formation_energy_in_r2scan_ev": {"mean": 11.32, "standard_deviation": 0.37, "sites": 6}}], "film": {"cells": 6, "atoms_in_a_cell": {"Al": 44, "O": 66}, "atoms_of_all_its_cells_by_number_of_bonds_in_r2scan": {"Al": {"4": 123, "5": 122, "6": 19}, "O": {"2": 13, "3": 342, "4": 41}}, "density_in_r2scan_rvv10_g_per_cm3": 3.18, "static_dielectric_constant_in_r2scan": 7.95, "electronic_dielectric_constant_in_r2scan": 2.79, "gap_in_hse06_ev": 5.46, "gap_in_r2scan_ev": 4.36, "cells_found_to_trap_one_hole_stably_with_nothing_added_in_hse06": "6 of 6", "level_of_that_hole_above_valence_edge_in_hse06_ev": {"mean": 0.62, "standard_deviation": 0.25, "sites": 6}, "cells_found_to_trap_one_electron_stably_with_nothing_added_in_hse06": "0 of 6"}, "run_times": ["a batch of r²SCAN relaxations in our DFT code, 143 runs (110 atoms): 11 to 700 s each on 16 vCPUs (AMD EPYC, Intel Xeon).", "a batch of r²SCAN single points in our DFT code, 6 runs (110 atoms): 9 to 12 s each on 16 vCPUs (AMD EPYC).", "a batch of HSE06 relaxations in our DFT code, 45 runs (110 atoms): 40 to 612 s each on 16 vCPUs (AMD EPYC).", "a batch of HSE06 single points in our DFT code, 12 runs (110 atoms): 19 to 2,734 s each on 16 vCPUs (AMD EPYC)."]}